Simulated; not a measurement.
{"formula": "SrAg2GeO4", "space_group": "I222", "property": "spin–orbit splittings at the band edges", "method": {"name": "r²SCAN with spin–orbit coupling", "program": "dft", "known_error": "In our tests on 11 semiconductors with no atom heavier than tellurium, r²SCAN's split-off energies were typically 5% under the measured ones (in Carrier and Wei, arXiv:cond-mat/0403409), while its gaps are usually too narrow, and its spin splittings have had only one test against measurement (Sakano et al., arXiv:1205.3005)."}, "notes": ["The bands, and so the gap, were made self-consistent with spin–orbit coupling, with no atom moved.", "Coordinates of k are in the reciprocal axes of the conventional cell.", "The remaining notes are on the crystal's structure and ground state.", "r²SCAN puts Cu's and Ag's filled d levels too high, so such a compound's gap is typically 0.8 to 1.5 eV too narrow, and can close."], "structure": {"cell": {"a": 5.976, "b": 6.028, "c": 6.516}, "sites": [["Ag", "4i", 0, 0, 0.2768], ["Sr", "2b", 0.5, 0, 0], ["Ge", "2d", 0, 0.5, 0], ["O", "8k", 0.1687, 0.3333, 0.1612]], "relaxed_in": "r²SCAN", "starting_structure": "a calculated one from the Alexandria database"}, "values": {"r²SCAN_gap_without_the_coupling_eV": 0.15, "r²SCAN_gap_with_the_coupling_eV": 0.15, "valence_top_at": "zone-boundary point k = (0, 0, 1)", "conduction_bottom_at": "Γ", "valence_spin_splitting_meV": 0, "valence_spin_splitting_coefficient_α_eV_Å": "under 0.05", "conduction_spin_splitting_meV": 0, "conduction_spin_splitting_coefficient_α_eV_Å": "under 0.05"}, "ground_state": {"method": "r²SCAN", "program": "dft", "energy_above_hull_meV_per_atom": 81, "magnetic_order": "none"}, "notes_on_the_results": {"notes": ["Without the coupling, neither edge is a threefold level that lies clear of the other bands, so no split-off energy is given.", "Spins at the valence edge: the band's two branches lie within 1 meV of each other. Near the zone-boundary point k = (0, 0, 1) they have no splitting that is linear in k, or one with a coefficient under 0.05 eV Å. The fit gives about 0.036, which is too small to be resolved here.", "Spins at the conduction edge: the band's two branches lie within 1 meV of each other. Near Γ they have no splitting that is linear in k, or one with a coefficient under 0.05 eV Å. The fit gives about 0.028, which is too small to be resolved here."]}, "run_times": {"this_property": ["r²SCAN+SOC single point with band energies (8 atoms, 5×5×5 k-mesh, with a search for the band edges over many further k-points): 12 s on 16 vCPUs (AMD EPYC)."]}}